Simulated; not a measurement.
{"formula": "FeV6Sb3O24", "space_group": "R3", "property": "Bader charges", "method": {"name": "r²SCAN+U (U = 2.5 eV on Fe and 1 eV on V), with Bader's analysis of the density", "program": "our DFT code", "known_error": "In our tests on over 100 crystals, our DFT code's and VASP's mean charges of an element differed by 0.01 e in the median, and by about 0.3 e at most, in perchlorates, where our DFT code's match a calculation with all the electrons."}, "notes": ["Sites are numbered by element in the order of the structure's list, and are given only where an element's atoms differ by 0.05 e or more.", "A Bader charge is not an oxidation state: in a salt it's usually smaller, and in an alloy it also counts how the atoms share the space.", "Our own script averages the atoms' charges, and gives any maximum of the density on a bond between two like atoms of a non-metal or metalloid to those atoms.", "The values leave out spin–orbit coupling.", "The remaining notes are on the crystal's structure and ground state.", "In our tests on oxides, the gap in r²SCAN with a U missed measured ones by 0.5 eV on average, and was about as often too wide as too narrow.", "r²SCAN+U can choose the wrong magnetic order, or give one to a crystal that really has none."], "caution": "The crystal's structure or ground state is in some doubt; see the notes after the results.", "values": {"mean_charges_e": {"Fe": 2.06, "V": 2.34, "Sb": 3.21, "O": -1.07}, "charges_of_unlike_sites_e": {"O1": -1.09, "O2": -0.97, "O3": -1.11, "O4": -1.12, "O5": -0.94, "O6": -1.12, "O7": -1.12, "O8": -1.11}, "mean_basin_volumes_Å3": {"Fe": 7.5, "V": 7.6, "Sb": 8.7, "O": 17.0}}, "structure": {"cell": {"a": 8.873, "c": 23.409}, "sites": [["Fe", "3a", 0, 0, -0.0039], ["V", "9b", 0.001, 0.2829, 0.1055], ["V", "9b", 0.0036, 0.718, 0.6042], ["Sb", "3a", 0, 0, 0.2095], ["Sb", "3a", 0, 0, 0.5006], ["Sb", "3a", 0, 0, 0.7141], ["O", "9b", -0.0162, 0.168, 0.7641], ["O", "9b", 0.0112, 0.1876, 0.0464], ["O", "9b", 0.0765, 0.8674, 0.2563], ["O", "9b", 0.0783, 0.8708, 0.5497], ["O", "9b", 0.1473, 0.6544, 0.6129], ["O", "9b", 0.1549, 0.6731, 0.3332], ["O", "9b", 0.2002, 0.4606, 0.8274], ["O", "9b", 0.206, 0.4585, 0.1197]], "relaxed_in": "r²SCAN+U (U = 2.5 eV on Fe and 1 eV on V)", "starting_structure": "a guess, made by putting other elements into another crystal's structure, and relaxing or resizing it with learned potentials"}, "ground_state": {"method": "r²SCAN+U", "program": "our DFT code", "energy_above_hull_meV_per_atom": 0, "magnetic_order": "ferromagnetic", "kind_of_order_is_decided_in_this_method": false}, "notes_on_the_results": {"notes": ["The basins leave out 8% of the cell, where the density is under 0.001 electrons per bohr³.", "The remaining notes are on the crystal's structure and ground state.", "The magnetic order is undecided, since the lowest states are too close to rank with confidence. The spins lie 8.9 Å or more apart and hardly couple, so they would be paramagnetic at all but the lowest temperatures.", "The gap depends on the order: in r²SCAN+U and on the same k-points, another state, with opposed spins and no net moment, has a gap that is 0.05 eV wider."]}, "run_times": {"this_property": ["Our DFT code, r²SCAN+U single point with Bader charges (34 atoms, 98 k-points, spin-polarised): 78 s on 16 vCPUs (AMD EPYC)."]}}